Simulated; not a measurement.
{"formula": "RbInSn2Cl6", "space_group": "C2/c", "property": "Bader charges", "method": {"name": "r²SCAN+rVV10, with Bader's analysis of the density", "program": "our DFT code", "known_error": "In our tests on over 100 crystals, our DFT code's and VASP's mean charges of an element differed by 0.01 e in the median, and by about 0.3 e at most, in perchlorates, where our DFT code's match a calculation with all the electrons."}, "notes": ["A Bader charge is not an oxidation state: in a salt it's usually smaller, and in an alloy it also counts how the atoms share the space.", "Our own script averages the atoms' charges, and gives any maximum of the density on a bond between two like atoms of a non-metal or metalloid to those atoms.", "The values leave out spin–orbit coupling.", "The remaining notes are on the crystal's structure and ground state.", "The gap of a halide in r²SCAN+rVV10 is typically 25 to 35% too narrow, by our tests."], "caution": "The crystal's structure or ground state is in some doubt; see the notes after the results.", "structure": {"cell": {"a": 14.291, "b": 9.664, "c": 11.079, "beta": 125.31}, "sites": [["Rb", "4e", 0, 0.2008, 0.25], ["In", "4e", 0, 0.6964, 0.25], ["Sn", "8f", 0.2081, 0.5184, 0.2078], ["Cl", "8f", 0.0947, 0.0751, 0.6846], ["Cl", "8f", 0.1266, 0.2816, 0.0877], ["Cl", "8f", 0.2216, 0.4294, 0.4361]], "relaxed_in": "r²SCAN+rVV10", "starting_structure": "a calculated one from the Alexandria database"}, "values": {"mean_charges_e": {"Rb": 0.88, "In": 0.78, "Sn": 1.26, "Cl": -0.7}, "mean_basin_volumes_Å3": {"Rb": 28.6, "In": 31.1, "Sn": 27.2, "Cl": 32.8}}, "ground_state": {"method": "r²SCAN+rVV10", "program": "our DFT code", "energy_above_hull_meV_per_atom": 71, "magnetic_order": "none"}, "notes_on_the_results": {"notes": ["The remaining notes are on the crystal's structure and ground state.", "The crystal's relaxation moved far from the starting structure."]}, "run_times": {"this_property": ["Our DFT code, r²SCAN+rVV10 single point with Bader charges (20 atoms, 60 k-points): 21 s on 16 vCPUs (Intel Xeon)."]}}